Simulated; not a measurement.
{"formula": "CuPdPt2O6", "space_group": "Cmmm", "property": "magnetic ordering temperature, exchange couplings and magnons", "method": {"name": "r²SCAN+U (U = 3 eV on Cu) fit to collinear orders' energies, with a classical Monte Carlo", "program": "The DFT code and UppASD 6.0.2", "known_error": "Our tests had too few crystals with such spins to give its error."}, "notes": ["The couplings are from the energies of collinear orders, with the relaxed crystal held. 16 runs were made, in cells of up to 40 atoms. The k-meshes have 45 to 105 points.", "The Curie–Weiss temperature is much rougher than an ordering temperature, and can have the wrong sign where couplings compete.", "With the same couplings, quantum spins S would have mean-field and Curie–Weiss temperatures (S + 1)/S times as large as these classical ones.", "With a U the couplings and magnons may still be too strong. Classical spins order too low, which can hide that in the temperature.", "The values leave out spin–orbit coupling.", "The remaining notes are on the crystal's structure and ground state.", "In our tests on ten oxides and oxychlorides of divalent Cu, the gap in r²SCAN with a U missed measured ones by 0.4 eV on average, and was from 1.0 too narrow to 0.4 too wide.", "r²SCAN+U can choose the wrong magnetic order, or give one to a crystal that really has none.", "Where Cu is beyond divalent, the gap and the moments can be false: r²SCAN with a U gave both to LaCuO₃, whose films are paramagnetic metals (Wang et al., arXiv:2504.07369, 2025)."], "caution": "Some of these results are doubtful; see the notes after them.", "values": {"neel_temperature_K": null}, "structure": {"cell": {"a": 7.115, "b": 9.944, "c": 3.138}, "sites": [["Cu", "2a", 0, 0, 0], ["Pd", "2b", 0.5, 0, 0], ["Pt", "4f", 0.25, 0.25, 0.5], ["O", "4j", 0, 0.1455, 0.5], ["O", "8p", 0.2075, 0.3709, 0]], "relaxed_in": "r²SCAN+U (U = 3 eV on Cu)", "starting_structure": "a calculated one from the Open Quantum Materials Database"}, "ground_state": {"method": "r²SCAN+U", "program": "dft", "energy_above_hull_meV_per_atom": 0, "magnetic_order": "antiferromagnetic"}, "notes_on_the_results": {"notes": ["The fit is too poor for any of the figures below to be given as a value. Such a misfit comes from couplings of more than two spins, from orbitals that are filled differently in different orders, or from longer couplings than could be fitted.", "They are fitted to E = −Σ J e·e over pairs of unit vectors, so a positive J favours parallel spins. There are 5 couplings, out to 7.1 Å, which take in those of longer bonds. Of the couplings, 2 are too small to tell from none, and taken as none. The fit misses the energies by 0.94 meV per spin, where those energies span 12 meV per spin. The spins are Cu 1.0 μB, by the orders' net moments.", "The chief couplings in meV, each with the first atom's number of such neighbours and how their spins lie: Cu–Cu −4.07 (2 at 3.14 Å, opposed), −0.80 (4 at 6.11 Å, opposed), +0.42 (8 at 6.87 Å, parallel).", "All of one atom's couplings add up to: Cu +14.7 meV. In such a sum each counts as positive where it favours this order. In the model, parallel spins lie 11 meV per spin above this order, with the structure held.", "In the model this order is stable against every small turn, so no spiral, canting or other order lies lower.", "In a classical Monte Carlo (UppASD) it orders at 40 K, against 57 K in mean field. The Curie–Weiss temperature is −31 K for these classical spins.", "Magnons, by UppASD's linear spin-wave theory without anisotropy: their band is 36 meV wide, and long waves travel at 13 km/s in the fastest direction and 9.6 in the slowest."]}, "run_times": {"this_property": ["r²SCAN+U single point, 6 runs (20 atoms, spin-polarised): from 26 s (75 k-points) to 35 s (84 k-points) on 4 vCPUs (AMD EPYC), summing to 3.2 min.", "r²SCAN+U single point, 10 runs (spin-polarised): from 12 s (20 atoms, 84 k-points) to 36 s (40 atoms, 48 k-points) on 16 vCPUs (AMD EPYC), summing to 3.8 min.", "UppASD, classical Heisenberg Monte Carlo temperature scan with the model's ground state and spin waves (2 spins and 14 couplings per cell, supercells of some thousands of spins): 20 s on 16 vCPUs (AMD EPYC).", "Together these used 78 vCPU-minutes."]}}